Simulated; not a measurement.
{"formula": "NaSn2(PO4)3", "space_group": "R-3c", "property": "point defect", "of": {"defect": "Sb on Sn's site"}, "method": {"name": "r²SCAN supercell at one k-point, searched from several starting structures in PBEsol, relaxed in VASP, given its energies by single points in our DFT code, corrected for its size, and set against HSE06's band edges", "program": "VASP 6.6.1 for the supercells' structures, with our DFT code for their energies, our DFT code for the band edges and the permittivity, and pydefect 0.10.1 for the correction", "known_error": "Twenty donors' levels were 0.15 eV from measured ones on average, but the seven deeper than 0.1 eV were 0.4 off and the worst 1.4; formation energies were 0.5 eV off for Schottky and Frenkel pairs, nearly all in halides, and a like calculation of neutral oxygen vacancies was 0.8 eV off. All those tests but the oxygen vacancies' had VASP's energies for the supercells, and not our DFT code's. The cells weren't relaxed again in our DFT code, which would usually change the energies only slightly. A capture's relaxation and emission peak are more sensitive to that."}, "notes": ["Charges from +1 to −1 were calculated, in a supercell of 108 atoms whose images lie 8.9 Å apart. There, at one mean-value k-point, away from Γ, VASP relaxed eleven defect structures with PBEsol, and then, with r²SCAN, the best at each charge that the defect held. A relaxation stops, often at its first step in the second functional, once it is predicted to gain under 4 meV more in the first or 8 meV in the second, and that gain is counted. One that runs out of steps may have up to 50 meV left. The size correction (after Kumagai and Oba) uses a static permittivity of 6.2 to 6.7 by axis.", "The remaining notes are on the crystal's structure and ground state.", "The gap in r²SCAN is typically 20 to 30% too narrow, by our tests."], "caution": "Some of these results are doubtful; see the notes after them.", "structure": {"cell": {"a": 8.673, "c": 22.231}, "sites": [["Na", "6b", 0, 0, 0], ["Sn", "12c", 0, 0, 0.1452], ["P", "18e", 0.2926, 0, 0.25], ["O", "36f", 0.0182, 0.2053, 0.1929], ["O", "36f", 0.0222, 0.1887, 0.9146]], "relaxed_in": "r²SCAN", "starting_structure": "a calculated one from the Materials Project"}, "values": {"host_band_gap_eV": 5.36, "stable_charges": [1, -1], "transition_levels": [{"charges": "+1/-1", "above_valence_band_eV": 3.4, "below_conduction_band_eV": 1.96}], "formation_energy_with_fermi_level_at_valence_band_top_eV": {"+1": -2.55, "0": 1.05, "-1": 4.26}, "formation_energy_with_fermi_level_in_mid_gap_eV": 0.13, "growth_for_these_energies": {"favours_the_defect": "most", "chemical_potentials_from_elements_at_0_K_eV": {"Sb": -1.9, "Sn": -3.43}, "in_equilibrium_with": ["solid NaPO₃ from the Materials Project", "solid SbPO₄ from the Materials Project", "solid SbO(PO₄) from the Materials Project"]}, "capture_of_a_carrier": {"charge_before": -1, "captures": "hole", "zero_phonon_line_eV": 3.21, "relaxation_energy_eV": 1.48, "mean_phonon_energy_meV": 71, "huang_rhys_factor": null, "classical_barrier_to_nonradiative_capture_eV": 0.5, "emission_peak_if_radiative_eV": 1.73, "emission_width_at_300_K_eV": 0.82}}, "ground_state": {"method": "r²SCAN", "program": "our DFT code", "energy_above_hull_meV_per_atom": 0, "magnetic_order": "none"}, "notes_on_the_results": {"notes": ["Aligned by the mean electrostatic potential, HSE06's valence-band top lies 0.88 eV below r²SCAN's, and its conduction-band bottom 0.28 eV above r²SCAN's, whose gap is 4.20 eV with the supercell's settings. These values leave out spin–orbit coupling, which hardly changes the ground state's gap. Unless it is said below, a deep level stays put while those edges move, so its depth changes by that edge's shift.", "The formation energies and levels are from single points in our DFT code with r²SCAN, at the same k-point, on the structures that VASP relaxed: the perfect cell's and the defect's at charges of +1, 0 and −1. The elements' energies are our DFT code's too, as the chemical potentials are. The structures, the spins, the orbitals that decide which states count and the relaxation that follows a capture are VASP's. So are r²SCAN's own gap and band edges above, and the energy by which the perfect crystal traps a carrier, which therefore compares only roughly with the energies here.", "The level (+1/−1) takes more than one electron at once (negative U), and there the charge 0 lies 0.20 eV higher.", "At a charge of +1, it has 6 O at 1.95 to 1.97 Å, where Sn had 6 O at 2.01 to 2.04 Å. At a charge of −1, it has 6 O at 2.14 to 2.51 Å, where Sn had 6 O at 2.01 to 2.04 Å, and 3 O atoms have moved 0.8 Å off their sites.", "At a charge of −1 the defect can capture a hole from the valence-band top, which frees 3.21 eV. The atoms then move, by 5.5 amu^½ Å in mass-weighted distance, and give 1.48 eV to phonons, so the emission peaks at 1.73 eV. Of that relaxation, 0.35 eV is the correction for the cell's size, mostly for the ions' polarisation beyond it. The motion and its forces are only those within the cell. By the forces that set off that motion, the phonons' mean energy is 71 meV, and so the Huang–Rhys factor is 21. That makes the band 0.76 eV wide at half its height in the cold, and 0.82 eV at 300 K. The two states' parabolas cross 0.50 eV up, which is the classical barrier to capture without light. Any error in HSE06's gap passes into these energies. This capture is at the level (0/−1), 3.21 eV above the valence-band top and 2.15 eV below the conduction-band bottom. That isn't among the levels above, since the state at a charge of 0 misses being stable by 0.20 eV where it comes nearest. In that state, with one unpaired electron and 35% of the atoms' spin on one Sb, it has 6 O at 2.10 Å, where Sn had 6 O at 2.01 to 2.04 Å. Stiff modes rule the phonons' mean energy, and far softer ones the atoms' motion, so that Huang–Rhys factor can't be trusted. The hole is taken from its band's edge, though by this method it first traps itself in this crystal, by 0.67 eV, which would lower the zero-phonon line by as much. In our tests in GaN, this method's emission peaks were 0.15 to 0.9 eV too low.", "O₂ is taken as no richer than at 1000 K and 1 bar, and all else is at 0 K. With the Fermi level less than 2.55 eV above the valence-band top, or less than 1.10 eV below the conduction-band bottom, its energy is below zero, so it would form until it had pushed the Fermi level back.", "Only the nearest neighbours are listed, so longer bonds may be left out. HSE06 often makes so wide a gap too narrow, by a few tenths of an eV or, in the widest, by over 2 eV, so levels may lie further from one edge or both than is given, and one just inside the true gap may be missed. The edges' error also passes into the formation energies of charged states, and of those with a shallow or localised carrier.", "Another form of this crystal is 1 meV per atom lower, so this one may be unstable to a distortion that this supercell can't hold."]}, "run_times": {"this_property": ["Our DFT code, r²SCAN single point (36 atoms, 25 k-points): 17 s on 4 vCPUs (Intel Xeon).", "Our DFT code, HSE06 single point (36 atoms, 16 k-points): 93 s on 16 vCPUs (Intel Xeon).", "Our DFT code, r²SCAN single point with band energies (36 atoms, 50 k-points, bands at 4 k-points): 30 s on 16 vCPUs (Intel Xeon).", "Our DFT code, r²SCAN DFPT Γ-point phonons, permittivity and Born charges with their ground state (36 atoms, 25 k-points, further k-points of its own for the field's response): 47 s on 16 vCPUs (AMD EPYC).", "pydefect, finite-size charge corrections, 11 runs: 2 to 4 s each on 4 vCPUs (AMD EPYC), summing to 31 s.", "Our DFT code, r²SCAN single point, 4 runs (108 atoms, 1 k-point): from 25 s to 68 s (spin-polarised) on 4 vCPUs (Intel Xeon), summing to 2.8 min.", "Its runs, timed or not, include those on the perfect crystal, and any on an element, but not those behind its hull of competing phases."]}}